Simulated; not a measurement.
{"formula": "CdGaSbSe", "space_group": "R3m", "property": "piezoelectric response", "method": {"name": "r²SCAN+rVV10, from the Berry phases and stresses of strained cells, the Born charges and the vibrations at Γ, at 0 K, with the response to a field in r²SCAN", "program": "dft", "known_error": "In our tests of r²SCAN on three crystals like wurtzite, d₃₃ was 2 to 20% from the measured one, and a soft crystal's coefficients, or those whose electrons' and atoms' parts largely cancel, can be much further off."}, "notes": ["The coefficients are the independent ones of one domain, in Voigt's notation, with x along a and y in the plane of a and b. e is for a held strain, and d for a free crystal.", "The values leave out spin–orbit coupling.", "The remaining notes are on the crystal's structure and ground state.", "Without spin–orbit coupling, a narrow gap in r²SCAN+rVV10 of a compound of Sb, Te, Hg or Tl can be too wide as well as too narrow.", "With spin–orbit coupling a gap in r²SCAN+rVV10 is usually too narrow, so it needn't be nearer the real one than the gap without."], "caution": "Some of these results are doubtful; see the notes after them.", "structure": {"cell": {"a": 4.305, "c": 21.238}, "sites": [["Cd", "3a", 0, 0, 0], ["Ga", "3a", 0, 0, 0.4956], ["Sb", "3a", 0, 0, 0.8692], ["Se", "3a", 0, 0, 0.3799]], "relaxed_in": "r²SCAN+rVV10", "starting_structure": "a guess, made by putting other elements into a structure that a learned potential had relaxed, and scaling its cell"}, "values": {"largest_longitudinal_e_C_per_m2": 0.08, "largest_longitudinal_d_pC_per_N": 0.8, "largest_shear_d_pC_per_N": 0.8, "size_of_hydrostatic_d_pC_per_N": 0.7, "largest_longitudinal_g_mV_m_per_N": 7.2, "largest_thickness_coupling_k2_percent": 0.1, "largest_shear_thickness_coupling_k2_percent": 0.0, "largest_clamped_film_e31f_C_per_m2": 0.02, "largest_harvesting_figure_GPa": 0.0, "e_C_per_m2": {"e15": -0.01, "e22": -0.02, "e31": -0.02, "e33": -0.08}, "d_pC_per_N": {"d15": -0.4, "d22": -0.3, "d31": 0.1, "d33": -0.8}, "elastic_constants_GPa": {"C11": 92.3, "C12": 36.0, "C13": 32.3, "C33": 105, "C44": 19.9, "C14": -7.7}}, "ground_state": {"method": "r²SCAN+rVV10", "program": "dft", "energy_above_hull_meV_per_atom": 13, "magnetic_order": "none"}, "notes_on_the_results": {"notes": ["The longitudinal e is largest in size along c, at −0.08 C/m². Of that, +0.81 comes from the electrons with the atoms held, and −0.89 from the atoms' shifts, to which the vibration at 226 cm⁻¹ (63% Ga and 35% Se, by kinetic energy) gives −0.54.", "A plate's most nearly longitudinal thickness vibration has a coupling k² of up to 0.1%, with the plate's normal along c. Along it, the static permittivity with the cell held is 12.5, and the stiffness against stretching is 105 GPa. A shear thickness vibration's k² is under 0.1% in any cut.", "In a film that its substrate holds in the plane, the transverse coefficient e₃₁,f, which is the charge on its faces for a stretch in the plane, is up to 0.02 C/m² in size, with the film's normal along (x, y, z) = (0.00, 1.00, 0.07). The harvesting figure e₃₁,f²/ε is under 0.1 GPa.", "In size, the largest longitudinal d is 0.8 pC/N, along c. The largest voltage coefficient g of a plate with electrodes on its faces, which is d over the free crystal's permittivity, both along its normal, is 7.2 mV m/N, along c. The largest shear coefficient of any cut is 0.8 pC/N in size, with the field along (x, y, z) = (0.00, −0.75, 0.67), and the shear in a plane that contains the field. The hydrostatic coefficient, which is the polarisation that an equal pressure on all sides gives, is 0.7 pC/N in size. For a field along the polar axis, in whichever sense gives the larger result, the least of the three principal strain coefficients is −0.1 pC/N. That is no further from zero than its error of 0.8 pC/N, so its sign isn't settled.", "No total e here reaches 0.1 C/m², and two programs' values can differ by 0.02 C/m², so e and the figures that follow from it are rough."]}, "run_times": {"this_property": ["r²SCAN+rVV10 finite-difference Γ-point phonons with their ground state (4 atoms, 392 k-points): 27 s on 16 vCPUs (AMD EPYC).", "r²SCAN DFPT permittivity and Born charges with their ground state (4 atoms, 392 k-points, further k-points of its own for the field's response): 45 s on 16 vCPUs (AMD EPYC).", "r²SCAN+rVV10 single point with Berry-phase polarisation (4 atoms, 11×11×11 k-mesh): 65 s on 4 vCPUs (AMD EPYC).", "r²SCAN+rVV10 single point with Berry-phase polarisation, 4 runs (4 atoms, 11×11×11 k-mesh): 33 to 37 s each on 16 vCPUs (AMD EPYC), summing to 2.3 min.", "Together these used 61 vCPU-minutes."]}}